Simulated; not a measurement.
{"series": "Defects on C's site in 4H-SiC, at a charge of +3, as scatterers of heat", "what_changes": "the guest", "about": "These values are gathered from the members' own records, and the series may have further members that aren't given here. A pair of members is compared in the methods that have both. The methods disagree on it if two put it in opposite orders, each by more than any stated margin, and it's otherwise too close to tell if one is within that margin. Signs are counted likewise. A percentage is null where the mean size is within the margin. Agreement between methods doesn't show that they're right.", "quantities": [{"quantity": "the thermal resistivity that 1e20 defects per cm³ add at 300 K, in m K/kW", "methods_and_checks": ["Each value is from VASP's force constants in that method, our T-matrix for one defect, and phono3py's Boltzmann equation, with our own sum over the three lowest branches. HSE06 and PBEsol take part of their force constants from r²SCAN, so the three aren't independent. Scattering by free carriers is left out, and for dopants that give them the measured added resistivity is typically four times r²SCAN's. For other impurities r²SCAN's is typically off by a factor of 1.6, either way. Both missed our pass mark of 1.5. Defects nearly always lower the conductivity, so the tally of signs says little here."], "members": [{"member": "Li", "note": "It's at 2a (0, 0, 0.1874). In r²SCAN the guest has moved 1.7 Å off the site of the C that it replaces, so it isn't a plain substitution, and is more like an interstitial beside a vacancy.", "r²SCAN": 4.02, "HSE06": 3.99, "PBEsol": 4.46}, {"member": "F", "note": "It's rough in r²SCAN and HSE06, for a reason that its own record gives. It's at 2b (0.3333, 0.6667, 0.4381).", "r²SCAN": 3.44, "HSE06": 3.27}, {"member": "Na", "note": "It's rough in PBEsol, for a reason that its own record gives. It's at 2b (0.3333, 0.6667, 0.4381). In r²SCAN the guest has moved 1.3 Å off the site of the C that it replaces, so it isn't a plain substitution, and is more like an interstitial beside a vacancy.", "r²SCAN": 5.42, "HSE06": 5.78, "PBEsol": 5.83}, {"member": "Al", "note": "It's at 2b (0.3333, 0.6667, 0.4381). In r²SCAN the guest has moved 1.5 Å off the site of the C that it replaces, so it isn't a plain substitution, and is more like an interstitial beside a vacancy.", "r²SCAN": 4.72, "HSE06": 4.43, "PBEsol": 6.53}, {"member": "Cl", "note": "It's at 2b (0.3333, 0.6667, 0.4381).", "r²SCAN": 2.25, "HSE06": 2.24, "PBEsol": 2.49}, {"member": "Ca", "note": "It's rough in every method, for a reason that its own record gives. It's at 2b (0.3333, 0.6667, 0.4381). In r²SCAN the guest has moved 1.0 Å off the site of the C that it replaces, so it isn't a plain substitution.", "r²SCAN": 5.66, "HSE06": 6.32, "PBEsol": 5.92}, {"member": "Sc", "note": "It's at 2b (0.3333, 0.6667, 0.4381). In r²SCAN the guest has moved 1.5 Å off the site of the C that it replaces, so it isn't a plain substitution, and is more like an interstitial beside a vacancy.", "r²SCAN": 5.26, "HSE06": 5.07, "PBEsol": 5.73}, {"member": "V", "note": "It's at 2a (0, 0, 0.1874). In r²SCAN the guest has moved 1.6 Å off the site of the C that it replaces, so it isn't a plain substitution, and is more like an interstitial beside a vacancy.", "r²SCAN": 4.88, "HSE06": 4.81, "PBEsol": 5.69}, {"member": "Cu", "note": "It's at 2a (0, 0, 0.1874). In r²SCAN the guest has moved 0.5 Å off the site of the C that it replaces, so it isn't a plain substitution.", "r²SCAN": 4.88, "HSE06": 5.09, "PBEsol": 5.38}, {"member": "Br", "note": "It's at 2b (0.3333, 0.6667, 0.4381).", "r²SCAN": 4.02, "HSE06": 4.0, "PBEsol": 4.39}, {"member": "Y", "note": "It's at 2a (0, 0, 0.1874). In r²SCAN the guest has moved 1.0 Å off the site of the C that it replaces, so it isn't a plain substitution, and is more like an interstitial beside a vacancy.", "r²SCAN": 6.33, "HSE06": 6.12, "PBEsol": 7.05}, {"member": "Ag", "note": "It's at 2b (0.3333, 0.6667, 0.4381).", "r²SCAN": 4.51, "HSE06": 4.67, "PBEsol": 4.69}, {"member": "I", "note": "It's at 2b (0.3333, 0.6667, 0.4381).", "r²SCAN": 5.4, "HSE06": 5.38, "PBEsol": 5.77}, {"member": "La", "note": "It's at 2b (0.3333, 0.6667, 0.4381). In r²SCAN the guest has moved 0.9 Å off the site of the C that it replaces, so it isn't a plain substitution.", "r²SCAN": 8.35, "HSE06": 8.13, "PBEsol": 9.07}, {"member": "Er", "note": "It's at 2a (0, 0, 0.1874). In r²SCAN the guest has moved 1.0 Å off the site of the C that it replaces, so it isn't a plain substitution, and is more like an interstitial beside a vacancy.", "r²SCAN": 9.28, "HSE06": 8.97, "PBEsol": 9.99}, {"member": "Ta", "note": "It's at 2a (0, 0, 0.1874). In r²SCAN the guest has moved 1.4 Å off the site of the C that it replaces, so it isn't a plain substitution, and is more like an interstitial beside a vacancy.", "r²SCAN": 9.51, "HSE06": 9.29, "PBEsol": 10.0}, {"member": "W", "note": "It's at 2b (0.3333, 0.6667, 0.4381). In r²SCAN the guest has moved 1.6 Å off the site of the C that it replaces, so it isn't a plain substitution, and is more like an interstitial beside a vacancy.", "r²SCAN": 10.2, "HSE06": 9.95, "PBEsol": 10.7}, {"member": "Re", "note": "It's at 2a (0, 0, 0.1874). In r²SCAN the guest has moved 1.0 Å off the site of the C that it replaces, so it isn't a plain substitution.", "r²SCAN": 8.93, "HSE06": 8.71, "PBEsol": 9.6}, {"member": "Au", "note": "It's at 2b (0.3333, 0.6667, 0.4381).", "r²SCAN": 5.65, "HSE06": 5.45, "PBEsol": 5.77}], "agreement": {"all methods": {"on_each_member's_sign": {"agree": 19, "disagree": 0}, "on_each_pair's_order": {"agree": 157, "disagree": 13, "too_close_to_tell": 1}}, "HSE06 against r²SCAN": {"on_each_member's_sign": {"agree": 19, "disagree": 0}, "on_each_pair's_order": {"agree": 165, "disagree": 4, "too_close_to_tell": 2}, "mean_difference": -0.0547, "mean_absolute_difference_as_percent_of_the_mean_size": 3.4, "mean_absolute_difference_in_changes_between_members_as_percent_of_their_mean_size": 10.3}, "PBEsol against r²SCAN": {"on_each_member's_sign": {"agree": 18, "disagree": 0}, "on_each_pair's_order": {"agree": 142, "disagree": 8, "too_close_to_tell": 3}, "mean_difference": 0.544, "mean_absolute_difference_as_percent_of_the_mean_size": 9.0, "mean_absolute_difference_in_changes_between_members_as_percent_of_their_mean_size": 14.5}}}, {"quantity": "the fall in the conductivity, as a mean over directions, at 300 K with 1e20 defects per cm³, in per cent", "methods_and_checks": ["Each value is from VASP's force constants in that method, our T-matrix for one defect, and phono3py's Boltzmann equation, with our own sum over the three lowest branches. HSE06 and PBEsol take part of their force constants from r²SCAN, so the three aren't independent. Scattering by free carriers is left out, and for dopants that give them the measured added resistivity is typically four times r²SCAN's. For other impurities r²SCAN's is typically off by a factor of 1.6, either way. Both missed our pass mark of 1.5. Defects nearly always lower the conductivity, so the tally of signs says little here."], "members": [{"member": "Li", "note": "It's at 2a (0, 0, 0.1874). In r²SCAN the guest has moved 1.7 Å off the site of the C that it replaces, so it isn't a plain substitution, and is more like an interstitial beside a vacancy.", "r²SCAN": 62.4, "HSE06": 64.4, "PBEsol": 64.9}, {"member": "F", "note": "It's rough in r²SCAN and HSE06, for a reason that its own record gives. It's at 2b (0.3333, 0.6667, 0.4381).", "r²SCAN": 58.7, "HSE06": 59.8}, {"member": "Na", "note": "It's rough in PBEsol, for a reason that its own record gives. It's at 2b (0.3333, 0.6667, 0.4381). In r²SCAN the guest has moved 1.3 Å off the site of the C that it replaces, so it isn't a plain substitution, and is more like an interstitial beside a vacancy.", "r²SCAN": 69.1, "HSE06": 72.4, "PBEsol": 70.7}, {"member": "Al", "note": "It's at 2b (0.3333, 0.6667, 0.4381). In r²SCAN the guest has moved 1.5 Å off the site of the C that it replaces, so it isn't a plain substitution, and is more like an interstitial beside a vacancy.", "r²SCAN": 66.1, "HSE06": 66.8, "PBEsol": 73.0}, {"member": "Cl", "note": "It's at 2b (0.3333, 0.6667, 0.4381).", "r²SCAN": 48.1, "HSE06": 50.4, "PBEsol": 50.8}, {"member": "Ca", "note": "It's rough in every method, for a reason that its own record gives. It's at 2b (0.3333, 0.6667, 0.4381). In r²SCAN the guest has moved 1.0 Å off the site of the C that it replaces, so it isn't a plain substitution.", "r²SCAN": 70.0, "HSE06": 74.1, "PBEsol": 71.0}, {"member": "Sc", "note": "It's at 2b (0.3333, 0.6667, 0.4381). In r²SCAN the guest has moved 1.5 Å off the site of the C that it replaces, so it isn't a plain substitution, and is more like an interstitial beside a vacancy.", "r²SCAN": 68.4, "HSE06": 69.7, "PBEsol": 70.4}, {"member": "V", "note": "It's at 2a (0, 0, 0.1874). In r²SCAN the guest has moved 1.6 Å off the site of the C that it replaces, so it isn't a plain substitution, and is more like an interstitial beside a vacancy.", "r²SCAN": 66.8, "HSE06": 68.6, "PBEsol": 70.2}, {"member": "Cu", "note": "It's at 2a (0, 0, 0.1874). In r²SCAN the guest has moved 0.5 Å off the site of the C that it replaces, so it isn't a plain substitution.", "r²SCAN": 66.8, "HSE06": 69.8, "PBEsol": 69.0}, {"member": "Br", "note": "It's at 2b (0.3333, 0.6667, 0.4381).", "r²SCAN": 62.4, "HSE06": 64.5, "PBEsol": 64.5}, {"member": "Y", "note": "It's at 2a (0, 0, 0.1874). In r²SCAN the guest has moved 1.0 Å off the site of the C that it replaces, so it isn't a plain substitution, and is more like an interstitial beside a vacancy.", "r²SCAN": 72.3, "HSE06": 73.5, "PBEsol": 74.5}, {"member": "Ag", "note": "It's at 2b (0.3333, 0.6667, 0.4381).", "r²SCAN": 65.0, "HSE06": 67.9, "PBEsol": 66.1}, {"member": "I", "note": "It's at 2b (0.3333, 0.6667, 0.4381).", "r²SCAN": 69.0, "HSE06": 71.0, "PBEsol": 70.5}, {"member": "La", "note": "It's at 2b (0.3333, 0.6667, 0.4381). In r²SCAN the guest has moved 0.9 Å off the site of the C that it replaces, so it isn't a plain substitution.", "r²SCAN": 77.5, "HSE06": 78.7, "PBEsol": 79.0}, {"member": "Er", "note": "It's at 2a (0, 0, 0.1874). In r²SCAN the guest has moved 1.0 Å off the site of the C that it replaces, so it isn't a plain substitution, and is more like an interstitial beside a vacancy.", "r²SCAN": 79.3, "HSE06": 80.3, "PBEsol": 80.6}, {"member": "Ta", "note": "It's at 2a (0, 0, 0.1874). In r²SCAN the guest has moved 1.4 Å off the site of the C that it replaces, so it isn't a plain substitution, and is more like an interstitial beside a vacancy.", "r²SCAN": 79.7, "HSE06": 80.8, "PBEsol": 80.6}, {"member": "W", "note": "It's at 2b (0.3333, 0.6667, 0.4381). In r²SCAN the guest has moved 1.6 Å off the site of the C that it replaces, so it isn't a plain substitution, and is more like an interstitial beside a vacancy.", "r²SCAN": 80.7, "HSE06": 81.9, "PBEsol": 81.7}, {"member": "Re", "note": "It's at 2a (0, 0, 0.1874). In r²SCAN the guest has moved 1.0 Å off the site of the C that it replaces, so it isn't a plain substitution.", "r²SCAN": 78.6, "HSE06": 79.8, "PBEsol": 79.9}, {"member": "Au", "note": "It's at 2b (0.3333, 0.6667, 0.4381).", "r²SCAN": 70.0, "HSE06": 71.2, "PBEsol": 70.5}], "agreement": {"margin": 1.0, "all methods": {"on_each_member's_sign": {"agree": 19, "disagree": 0}, "on_each_pair's_order": {"agree": 138, "disagree": 9, "too_close_to_tell": 24}}, "HSE06 against r²SCAN": {"on_each_member's_sign": {"agree": 19, "disagree": 0}, "on_each_pair's_order": {"agree": 151, "disagree": 1, "too_close_to_tell": 19}, "mean_difference": 1.83, "mean_absolute_difference_as_percent_of_the_mean_size": 2.6, "mean_absolute_difference_in_changes_between_members_as_percent_of_their_mean_size": 11.1}, "PBEsol against r²SCAN": {"on_each_member's_sign": {"agree": 18, "disagree": 0}, "on_each_pair's_order": {"agree": 124, "disagree": 5, "too_close_to_tell": 24}, "mean_difference": 1.98, "mean_absolute_difference_as_percent_of_the_mean_size": 2.9, "mean_absolute_difference_in_changes_between_members_as_percent_of_their_mean_size": 15.4}}}, {"quantity": "the guest's mean stiffness against being moved alone, as a change in per cent from that of the atom that it replaces", "methods_and_checks": ["Each value is from VASP's force constants in that method, our T-matrix for one defect, and phono3py's Boltzmann equation, with our own sum over the three lowest branches. HSE06 and PBEsol take part of their force constants from r²SCAN, so the three aren't independent. Scattering by free carriers is left out, and for dopants that give them the measured added resistivity is typically four times r²SCAN's. For other impurities r²SCAN's is typically off by a factor of 1.6, either way. Both missed our pass mark of 1.5."], "members": [{"member": "Li", "note": "It's at 2a (0, 0, 0.1874). In r²SCAN the guest has moved 1.7 Å off the site of the C that it replaces, so it isn't a plain substitution, and is more like an interstitial beside a vacancy.", "r²SCAN": -57.0, "HSE06": -58.0, "PBEsol": -57.0}, {"member": "F", "note": "It's rough in r²SCAN and HSE06, for a reason that its own record gives. It's at 2b (0.3333, 0.6667, 0.4381).", "r²SCAN": -86.0, "HSE06": -86.0}, {"member": "Na", "note": "It's rough in PBEsol, for a reason that its own record gives. It's at 2b (0.3333, 0.6667, 0.4381). In r²SCAN the guest has moved 1.3 Å off the site of the C that it replaces, so it isn't a plain substitution, and is more like an interstitial beside a vacancy.", "r²SCAN": -58.0, "HSE06": -61.0, "PBEsol": -62.0}, {"member": "Al", "note": "It's at 2b (0.3333, 0.6667, 0.4381). In r²SCAN the guest has moved 1.5 Å off the site of the C that it replaces, so it isn't a plain substitution, and is more like an interstitial beside a vacancy.", "r²SCAN": -25.0, "HSE06": -27.0, "PBEsol": -26.0}, {"member": "Cl", "note": "It's at 2b (0.3333, 0.6667, 0.4381).", "r²SCAN": -57.0, "HSE06": -57.0, "PBEsol": -58.0}, {"member": "Ca", "note": "It's rough in every method, for a reason that its own record gives. It's at 2b (0.3333, 0.6667, 0.4381). In r²SCAN the guest has moved 1.0 Å off the site of the C that it replaces, so it isn't a plain substitution.", "r²SCAN": -47.0, "HSE06": -47.0, "PBEsol": -47.0}, {"member": "Sc", "note": "It's at 2b (0.3333, 0.6667, 0.4381). In r²SCAN the guest has moved 1.5 Å off the site of the C that it replaces, so it isn't a plain substitution, and is more like an interstitial beside a vacancy.", "r²SCAN": -10.0, "HSE06": -10.0, "PBEsol": -9.0}, {"member": "V", "note": "It's at 2a (0, 0, 0.1874). In r²SCAN the guest has moved 1.6 Å off the site of the C that it replaces, so it isn't a plain substitution, and is more like an interstitial beside a vacancy.", "r²SCAN": 15.0, "HSE06": 13.0, "PBEsol": 18.0}, {"member": "Cu", "note": "It's at 2a (0, 0, 0.1874). In r²SCAN the guest has moved 0.5 Å off the site of the C that it replaces, so it isn't a plain substitution.", "r²SCAN": -68.0, "HSE06": -71.0, "PBEsol": -68.0}, {"member": "Br", "note": "It's at 2b (0.3333, 0.6667, 0.4381).", "r²SCAN": -41.0, "HSE06": -42.0, "PBEsol": -43.0}, {"member": "Y", "note": "It's at 2a (0, 0, 0.1874). In r²SCAN the guest has moved 1.0 Å off the site of the C that it replaces, so it isn't a plain substitution, and is more like an interstitial beside a vacancy.", "r²SCAN": -12.0, "HSE06": -13.0, "PBEsol": -17.0}, {"member": "Ag", "note": "It's at 2b (0.3333, 0.6667, 0.4381).", "r²SCAN": -49.0, "HSE06": -54.0, "PBEsol": -50.0}, {"member": "I", "note": "It's at 2b (0.3333, 0.6667, 0.4381).", "r²SCAN": -19.0, "HSE06": -21.0, "PBEsol": -22.0}, {"member": "La", "note": "It's at 2b (0.3333, 0.6667, 0.4381). In r²SCAN the guest has moved 0.9 Å off the site of the C that it replaces, so it isn't a plain substitution.", "r²SCAN": -19.0, "HSE06": -18.0, "PBEsol": -20.0}, {"member": "Er", "note": "It's at 2a (0, 0, 0.1874). In r²SCAN the guest has moved 1.0 Å off the site of the C that it replaces, so it isn't a plain substitution, and is more like an interstitial beside a vacancy.", "r²SCAN": -12.0, "HSE06": -12.0, "PBEsol": -17.0}, {"member": "Ta", "note": "It's at 2a (0, 0, 0.1874). In r²SCAN the guest has moved 1.4 Å off the site of the C that it replaces, so it isn't a plain substitution, and is more like an interstitial beside a vacancy.", "r²SCAN": 40.0, "HSE06": 40.0, "PBEsol": 40.0}, {"member": "W", "note": "It's at 2b (0.3333, 0.6667, 0.4381). In r²SCAN the guest has moved 1.6 Å off the site of the C that it replaces, so it isn't a plain substitution, and is more like an interstitial beside a vacancy.", "r²SCAN": 30.0, "HSE06": 33.0, "PBEsol": 33.0}, {"member": "Re", "note": "It's at 2a (0, 0, 0.1874). In r²SCAN the guest has moved 1.0 Å off the site of the C that it replaces, so it isn't a plain substitution.", "r²SCAN": 5.0, "HSE06": 5.0, "PBEsol": 6.0}, {"member": "Au", "note": "It's at 2b (0.3333, 0.6667, 0.4381).", "r²SCAN": -34.0, "HSE06": -39.0, "PBEsol": -35.0}], "agreement": {"margin": 2.0, "all methods": {"on_each_member's_sign": {"agree": 19, "disagree": 0}, "on_each_pair's_order": {"agree": 163, "disagree": 0, "too_close_to_tell": 8}}, "HSE06 against r²SCAN": {"on_each_member's_sign": {"agree": 19, "disagree": 0}, "on_each_pair's_order": {"agree": 163, "disagree": 0, "too_close_to_tell": 8}, "mean_difference": -1.11, "mean_absolute_difference_as_percent_of_the_mean_size": 4.2, "mean_absolute_difference_in_changes_between_members_as_percent_of_their_mean_size": 5.6}, "PBEsol against r²SCAN": {"on_each_member's_sign": {"agree": 18, "disagree": 0}, "on_each_pair's_order": {"agree": 145, "disagree": 0, "too_close_to_tell": 8}, "mean_difference": -0.889, "mean_absolute_difference_as_percent_of_the_mean_size": 5.4, "mean_absolute_difference_in_changes_between_members_as_percent_of_their_mean_size": 7.2}}}]}